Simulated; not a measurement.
{"formula": "Sc6NiSn2", "space_group": "P-62m", "property": "orbital make-up of the electronic states", "method": {"name": "r²SCAN, with Löwdin's projections of the states", "program": "our DFT code", "known_error": "In our tests on 61 crystals, our DFT code and VASP agreed within 0.05 eV on a centre and 1 point on a share nine times in ten, but another choice of orbitals often changes a share by 10 to 60% of itself, and typically moves a centre by 0.1 eV, or by 0.3 for an early metal's d and 0.7 for a metal's p."}, "notes": ["Our DFT code projects the states on free atoms' orbitals, made orthogonal by Löwdin's method, and our own script averages over energy, so counts and shares are approximate.", "A shell's centre is the mean energy of the middle 80% of its filled states, over all its element's atoms, and its marks are the means around their 10% and 90% points. Its count includes its share of the bonds, so a formally empty shell has one too.", "Energies are from the Fermi level, and states are counted down to −12 eV, or −17 for Sc 3d, Sn 5s and Sn 5p. A shell may have gaps between its marks, so its centre is a mean and needn't be a level. Weight in a distant band can pull a mark far out, and the centre too.", "Densities of states are of both spins, and are converged to about 5%, except beside narrow peaks and in dips. Those at the Fermi level are averaged over about 0.1 eV, so beside a steep edge they take in its tail.", "The rest of the states lies in shells that aren't named, such as most elements' outer s, or in no orbital, as between the atoms. Most metals' empty p shells aren't projected on, so their neighbours' counts and shares take in part of that weight.", "The d shell of Sc is wide enough to take in part of the neighbours' states, so its weight in the filled states and at the Fermi level can be too high.", "These states are calculated without spin–orbit coupling, which would split Sn 5p.", "The remaining notes are on the crystal's structure and ground state.", "r²SCAN can give a metal moments that are too large, or that the real one lacks, and can choose the wrong order."], "values": {"filled_shells": {"Sc 3d": {"electrons_per_atom": 1.9, "centre_eV": -1.44, "lower_mark_eV": -3.7, "upper_mark_eV": -0.2}, "Ni 3d": {"electrons_per_atom": 8.8, "centre_eV": -2.22, "lower_mark_eV": -2.7, "upper_mark_eV": -1.7}, "Sn 5s": {"electrons_per_atom": 1.4, "centre_eV": -7.83, "lower_mark_eV": -8.8, "upper_mark_eV": -5.0}, "Sn 5p": {"electrons_per_atom": 3.4, "centre_eV": -2.56, "lower_mark_eV": -4.2, "upper_mark_eV": -1.0}}, "states_at_the_fermi_level_per_eV_per_atom": 0.66, "mean_states_per_eV_per_atom_in_ranges_from_the_fermi_level": {"−1.5 to 0 eV": 0.71, "−0.3 to 0 eV": 0.66, "0 to 0.3 eV": 0.71, "0 to 1.5 eV": 1.02}, "shares_at_the_fermi_level_percent": {"Sc 3d": 79, "Sn 5p": 7, "Ni 3d": 4, "the rest": 10}, "states_at_the_fermi_level_per_eV_per_atom_of_its_element": {"Sc 3d": 0.78, "Ni 3d": 0.21, "Sn 5s": 0.009, "Sn 5p": 0.21}}, "structure": {"cell": {"a": 7.977, "c": 3.597}, "sites": [["Sc", "3f", 0.3949, 0, 0], ["Sc", "3g", 0.7622, 0, 0.5], ["Ni", "1a", 0, 0, 0], ["Sn", "2d", "1/3", "2/3", 0.5]], "relaxed_in": "r²SCAN", "starting_structure": "a calculated one from the Alexandria database"}, "ground_state": {"method": "r²SCAN", "program": "our DFT code", "energy_above_hull_meV_per_atom": 15, "magnetic_order": "ferromagnetic"}, "notes_on_the_results": {"notes": ["Within 1.5 eV of the Fermi level the density of states, per eV and atom and averaged over about 0.1 eV, is highest (1.31) at +0.60 eV. Within 1.5 eV of the Fermi level it is lowest (0.25) at −1.45 eV."]}, "run_times": {"this_property": ["Our DFT code, r²SCAN single point with density of states (9 atoms, 250 k-points, 1,800-point k-mesh for the density of states, spin-polarised): 52 s on 16 vCPUs (AMD EPYC)."]}}